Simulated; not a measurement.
{"fragment": "Cu(CF3C(O)CC(CF3)O)(cod)", "formula": "CuC13H12O2F6", "abbreviations": {"cod": "1,5-cyclooctadiene, C8H12"}, "face": "θ-CuAl₂(001)", "about": "Part of a network of reactions for the thermal atomic layer deposition of CuAl2 on itself. The slab was cut from the crystal at rev-vdW-DF2's lattice (a = 6.044, c = 4.870 Å), and is 7.1 Å thick, with its lowest 55% of atoms held and Al outermost. In rev-vdW-DF2 it had the lowest surface energy of 29 endings of 9 low-index faces that aren't polar, each in its smallest cell, at chemical potentials midway between those of the film's equilibria with its two neighbouring solids. In rev-vdW-DF2's tests of this slab with Cl, CO and an adatom, a finer k-mesh than the energies' moved an energy of adsorption by up to 0.07 eV (5.8%), a wider cell (where the site was the same) by 0.02 eV (1.8%), and more held layers by 0.10 eV (8.0%), where the percentages are of those energies' mean size. The film is taken to be this form of the crystal, though it may grow in another, or be amorphous.", "method": "Plane-wave PAW DFT. rev-vdW-DF2 made the structures and vibrations, from starts that learned potentials proposed, and r²SCAN+rVV10, optB88-vdW and RPBE are single points on those structures. optB88-vdW is close kin to rev-vdW-DF2, so their agreement shows little, and RPBE has no dispersion, so it binds large fragments too weakly. A star marks what is adsorbed. Each fragment is alone in its cell on a clean face, where a film that grows is crowded and rough. Energies are electronic, with no zero-point energy unless they say so. The slab is Al80Cu30, with its lowest 60 atoms held, in a cell of 1.83 nm² by 27.5 Å, with a dipole correction. Its k-mesh is 2×2 shifted for structures and 3×3 for energies, which are extrapolated from a Gaussian smearing of 0.2 eV. Each energy had a search for lower electronic states. rev-vdW-DF2's also tested for a magnet, and the other methods have spin only where it found one. Free molecules and solids were relaxed in rev-vdW-DF2 too, in cells and meshes of their own, and each method has one cutoff for them and the slab. Atoms count as bonded within 1.22 times the sum of their covalent radii plus 0.1 Å, and hollows of different stacking aren't told apart. Wavenumbers are with the slab held still, so by the reduced mass the stretch of a bond to one of its atoms is too low, by up to about half where that atom is much the lighter.", "search": "The learned potential PET-MAD relaxed 112 starts, which were made by docking it at random sites. It then tried 96 changes to the lowest. Another learned potential relaxed 144 more starts. DFT relaxed 6 of the proposed structures. Its state came from none of those searches' starts, but from a second search or a saddle's descent.", "known_errors": ["Against 9 binding energies of H, O and small molecules on Ru, Rh and Ir, derived from measurements, the mean absolute error was 0.33 eV (29% of the mean size) in rev-vdW-DF2, 0.49 (43%) in r²SCAN+rVV10, 0.33 (29%) in optB88-vdW and 0.29 (25%) in RPBE. In rev-vdW-DF2, all of them were too strong. RPBE's error is mostly that of NH₃ and two alkanes, which it binds too weakly or not at all. In rev-vdW-DF2, 7 differences between them of over 0.2 eV (0.61 on average) were 25% off, and 100% had the right sign. So rev-vdW-DF2 missed our pass mark (0.2 eV and 25%, with differences under 50% off and 85% right in sign). Trends between faces are barely tested. No measured case had a halogen, a precursor or a large ligand, or was on Mo or a compound.", "In all 26 whole reactions that were checked against tabulated enthalpies (of metal halides, carbonyls and RuO₄), all four methods put the way from the gaseous precursor to the film too far uphill, by a mean 1.6 to 1.9 eV a molecule (47% to 57% of the mean size). Their spread doesn't show this error, and how it's shared among the steps is unknown.", "A random 75 early fragments were searched again, about three times as hard and from another seed. In rev-vdW-DF2 that found a state over 0.1 eV lower (3% of a mean formation energy) in 6 of them, by at most 0.8 eV. The larger ones among them had had about 50 to 65 starts on PET-MAD, where later ones have 112."], "first_starts_that_became_something_else_on_PET-MAD": {"Cu(cod)* + CF3C(O)CC(CF3)O*": 23, "Cu(CF2C(O)CC(CF3)O)(cod)* + F*": 10, "Cu(CF3C(O)CC(CF3)O)* + cod*": 9, "Cu(cod)* + CF2C(O)CC(CF3)O* + F*": 4, "others": 15}, "formation_energy_eV": {"reaction": "Cu(solid) + 13 CH4(g) + 2 H2O(g) + 6 HF(g) → Cu(CF3C(O)CC(CF3)O)(cod)* + 25 H2(g)", "rev-vdW-DF2": 15.1, "r²SCAN+rVV10": 16.52, "optB88-vdW": 14.4, "RPBE": 20.78, "range": "6.38 eV, 38% of their mean size (2.12 eV without RPBE)", "signs": "agree"}, "in_rev-vdW-DF2": {"bonded": "Cu to 3 Al; C to 1 Al (×3); O to 1 Al; C to 1 Al and 1 Cu; C to 2 Al; O to 2 Al", "bonds_to_the_slab_Å": {"Cu1–Al(s)": [2.43, 2.6, 2.71], "C2–Al(s)": [2.04], "C4–Al(s)": [2.04], "O22–Al(s)": [1.82], "C23–Al(s)": [2.09], "C24–Al(s)": [1.98], "C24–Cu(s)": [2.16], "C25–Al(s)": [2.04, 2.49], "O26–Al(s)": [1.83, 1.91]}, "own_bonds_Å": {"C2–C4": 1.55, "C4–C6": 1.53, "C6–C9": 1.55, "Cu1–C12": 2.27, "C9–C12": 1.51, "Cu1–C14": 2.15, "C12–C14": 1.37, "C14–C16": 1.51, "C2–C19": 1.55, "C16–C19": 1.54, "Cu1–O22": 2.14, "O22–C23": 1.46, "C23–C24": 1.5, "C24–C25": 1.52, "C25–O26": 1.51, "C25–C27": 1.5, "C27–F28": 1.35, "C27–F29": 1.38, "C27–F30": 1.36, "C23–C31": 1.52, "C31–F32": 1.36, "C31–F33": 1.38, "C31–F34": 1.36}, "bader_charge_e": -5.65, "bader_charges_e": {"Cu1": -0.25, "C2": -0.61, "C4": -0.59, "C6": 0.04, "C9": 0.05, "C12": -0.09, "C14": -0.11, "C16": 0.04, "C19": 0.05, "O22": -1.25, "C23": -0.05, "C24": -0.82, "C25": -0.16, "O26": -1.41, "C27": 1.7, "F28": -0.63, "F29": -0.64, "F30": -0.62, "C31": 1.68, "F32": -0.62, "F33": -0.65, "F34": -0.65}, "work_function_eV": {"clean": 4.06, "with_it": 4.25}, "d_band_centre_of_the_bonded_atoms_when_clean_eV": -3.83, "largest_move_of_a_slab_atom_Å": 0.6, "poses_and_their_eV_above_it_on_the_structures_mesh": [["Cu to 3 Al; C to 1 Al (×3); O to 1 Al; C to 1 Al and 1 Cu; C to 2 Al; O to 2 Al", 0.0], ["Cu to 3 Al; C to 2 Al (×2); O to 2 Al", 0.38], ["Cu to 1 Al; O to 1 Al (×2); C to 1 Al (×2)", 0.43], ["Cu to 3 Al; C to 2 Al; C to 1 Al; O to 1 Al", 0.46], ["Cu to 1 Al; O to 1 Al; C to 1 Al (×2); C to 1 Al and 1 Cu; O to 2 Al", 0.55]], "structure_Å": "Cu1 0.00 0.00 2.04; C2 -1.33 -3.88 1.95; H3 -1.71 -4.92 1.86; C4 0.20 -4.07 2.14; H5 0.35 -4.98 2.75; C6 1.05 -2.97 2.77; H7 2.07 -3.36 2.87; H8 1.15 -2.11 2.07; C9 0.63 -2.38 4.15; H10 -0.01 -3.10 4.68; H11 1.53 -2.26 4.76; C12 -0.05 -1.03 4.06; H13 0.48 -0.20 4.54; C14 -1.30 -0.79 3.57; H15 -1.69 0.23 3.73; C16 -2.39 -1.76 3.18; H17 -3.20 -1.59 3.92; H18 -2.83 -1.41 2.22; C19 -2.17 -3.28 3.10; H20 -1.81 -3.66 4.07; H21 -3.18 -3.69 2.98; O22 1.78 1.17 1.87; C23 3.15 0.65 1.78; C24 4.09 1.61 1.12; C25 4.54 2.99 1.55; O26 5.99 3.01 1.13; C27 4.51 3.51 2.97; F28 3.24 3.58 3.42; F29 5.03 4.78 3.01; F30 5.24 2.79 3.86; C31 3.57 0.17 3.17; F32 3.13 0.92 4.20; F33 3.09 -1.10 3.41; F34 4.92 0.07 3.28; Al(s) 0.25 -1.05 -0.14; Al(s) -1.70 0.95 0.32; Al(s) 1.17 1.62 0.22; Al(s) -2.01 -3.35 0.10; Al(s) 1.06 -4.49 0.33; Al(s) 3.40 -0.78 0.28; Cu(s) 3.46 1.59 -0.95; Al(s) 5.86 1.29 0.30; Al(s) 3.40 3.96 0.17; Al(s) 6.58 4.30 -0.02"}, "doubts": ["Some of these results are doubtful; see the notes after them."], "notes_on_the_results": {"doubts": ["In DFT 1 of its 6 starts didn't stay whole, and the lowest of those became Cu(cod)* + CF3C(O)CC(CF3)O*, so this minimum may be a high and short-lived one, whose energy is no guide to how strongly the face binds it."]}, "run_times": ["a search for a fragment's poses with the learned potential PET-MAD (144 atoms): 1,766 s on 16 vCPUs (AMD EPYC).", "relaxations with a learned potential, and not DFT (144 atoms): 41 s on one shared H100.", "rev-vdW-DF2 relaxation of a slab, 7 runs (110 to 144 atoms): 31 to 781 s each on 16 vCPUs (AMD EPYC, Intel Xeon).", "rev-vdW-DF2 single point on a slab, with a search for lower electronic states, 3 runs (110 to 144 atoms): 26 to 400 s each on 16 vCPUs (AMD EPYC, Intel Xeon).", "r²SCAN+rVV10 single point on a slab, with a search for lower electronic states, 2 runs (110 to 144 atoms): 165 to 555 s each on 16 vCPUs (AMD EPYC, Intel Xeon).", "optB88-vdW single point on a slab, with a search for lower electronic states, 2 runs (110 to 144 atoms): 61 to 97 s each on 16 vCPUs (AMD EPYC).", "RPBE single point on a slab, with a search for lower electronic states, 2 runs (110 to 144 atoms): 47 to 174 s each on 16 vCPUs (AMD EPYC, Intel Xeon).", "rev-vdW-DF2 force constants of an adsorbate by finite differences in the DFT code, 6 runs (144 atoms): 753 to 2,203 s each on 16 vCPUs (AMD EPYC, Intel Xeon)."]}